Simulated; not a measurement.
{"material": "amorphous SiO₂/largely crystalline HfO₂ with an oxide layer of 50% Dy and 50% Sn", "family": "dipole layers between amorphous silica and largely crystalline hafnia", "design": {"dopant": "Sn", "codopant": "Dy", "share": 50}, "added_cations_1e14_per_cm2": {"Dy": 3.63, "Sn": 3.63}, "method": "Learned potentials made this structure. NEP89 quenched the two films, and PET-MAD relaxed them, and then, with every mass set to 25 u, melted the middle of the stack at 5000 K, held it at 3200 K for 4.5 ps, cooled it to 1400 K in 9 ps and then to 100 K, and relaxed it. r²SCAN in our DFT code at 500 eV (PAW, Γ point, dipole correction) then relaxed it for up to 12 steps, towards 0.12 eV/Å. Atoms tagged 0 stayed where the potentials put them, and those tagged 2 moved as one body. The undoped stacks' and crystalline oxides' values were calculated beforehand in our DFT code, with the same PAW files. A threshold shift is the vacuum step of a blank, which is the same stack with a layer of HfO₂, less this stack's. The learned potential is poor for open 4f shells, so it melted Y in place of Dy, and only the DFT relaxation tells the two apart. There Dy is trivalent, with its 4f electrons held in the core, so their levels are left out of the gap.", "check_against_measurements": "This method missed its check: for six elements, differences between mean shifts were 0.32 V off, where 0.25 was allowed and predicting no change gives 0.44. That supports a large change's direction, and not its size. The other quantities are unchecked. Measured with Dy alone, in other stacks: about −0.25 V from a 1 nm cap, of which an unknown share reached the interface (Van Elshocht et al., Journal of Vacuum Science and Technology B 27, 209, 2009). No measured shift was compared for Sn.", "limits": "There is no silicon channel, gate metal or fixed charge, and the layer was put at the interface by hand. The potentials have no explicit long-range electrostatics. PET-MAD's energies favour large dipoles more than r²SCAN's do, so it probably exaggerates differences between layers. The slab's free faces can set its gap. The melt's height is fixed by an assumed volume for each oxide, which the added thickness mostly repeats.", "note": "This is one small glass. Its step scatters from glass to glass by 0.6 to 1.2 V, depending on the layer, so only the mean of many is a prediction. A state's shares are as our DFT code divides it among the atoms, and another division would give other shares.", "caution": "Some of these results are doubtful; see the notes after them.", "zero_of_the_shifts": "The blank only adds HfO₂ to HfO₂, which should shift nothing, yet its vacuum step lies 0.26 ± 0.05 V from that of the stack with no layer, for an unknown cause. So the zero of these shifts is unsure by about that much, and those from the blank were mostly more negative than the measured ones. This layer's mean shift is negative from the blank and positive from the stack with no layer, so the calculation doesn't show which way it moves a threshold.", "threshold_shift_of_all_cells_V": {"mean": -0.231, "standard_error": 0.069, "cells": 121, "mean_from_the_stack_with_no_layer": 0.03}, "r2SCAN": {"vacuum_step_hafnia_less_silica_eV": -0.7, "slab_gap_eV": 2.338, "highest_filled_state_shares": {"Si": 0.0, "O": 0.94, "Hf": 0.06, "Sn": 0.0, "Dy": 0.0}, "lowest_empty_state_shares": {"Si": 0.05, "O": 0.54, "Hf": 0.01, "Sn": 0.37, "Dy": 0.02}, "threshold_shift_V": -1.217, "largest_force_left_eV_per_angstrom": 0.113, "dopants": {"Dy": {"effective_coordination_number": 4.78, "oxygen_bond_angstrom": 2.264, "share_of_its_oxygens_on_Si": 0.25, "share_of_its_oxygens_on_Hf": 0.81}, "Sn": {"effective_coordination_number": 4.5, "oxygen_bond_angstrom": 1.993, "share_of_its_oxygens_on_Si": 0.35, "share_of_its_oxygens_on_Hf": 0.53}}, "Si_O_Si_bridges": 43, "oxygens_on_one_Si": 10, "O_O_bonds": 0}, "structure_from_the_learned_potentials": {"cell_angstrom": [10.5, 10.5, 29.0], "elements": "Si Si O O Si O Si O O O O O Si O O O Si O O O O Si O O Si O O O O O Si O O O O O O Si O O Si O O O Si O O O O O O Si O Si O O O Si O Si Si O Si Si Si Si Si O Si O Si O O O O Hf O Hf O O Hf O O Hf Hf Hf O Hf Hf O Hf O O O O O O O O Hf Hf O O O Hf Hf O Hf O O O O O Hf O O Hf Hf O O O Hf O O O O O Hf O O O Hf Hf O O O O Hf Hf Hf O O O O O O Sn Dy Dy O O O Sn Dy O O Sn O O Sn Dy O O O O O", "tags": "1110110010101001010011110011100110001110111001110010000001111010000001102221222211111211211112222121222122122211211222111121112111222122112121211111111111111111111111", "positions_angstrom": [[9.288, 7.265, 11.464], [2.096, 4.059, 10.403], [9.524, 7.67, 9.898], [8.092, 8.083, 7.647], [0.185, 2.8, 8.952], [7.247, 5.114, 15.071], [3.524, 4.917, 7.673], [3.116, 3.634, 6.728], [1.826, 10.324, 10.032], [4.098, 6.416, 5.181], [0.578, 4.173, 9.731], [0.769, 2.7, 5.752], [0.962, 5.436, 12.877], [2.774, 8.664, 6.151], [2.64, 6.227, 7.314], [7.702, 1.354, 9.519], [5.498, 5.743, 5.813], [8.247, 3.575, 10.664], [1.29, 6.825, 5.225], [4.812, 10.078, 5.745], [3.932, 8.516, 10.1], [5.163, 4.933, 11.652], [0.113, 4.131, 13.418], [4.127, 0.64, 10.736], [6.309, 0.128, 5.939], [5.06, 5.32, 7.32], [5.901, 4.517, 13.02], [2.041, 4.986, 11.731], [3.143, 4.56, 9.235], [6.863, 2.955, 7.382], [2.055, 2.389, 6.708], [5.24, 2.252, 9.15], [8.807, 8.569, 12.301], [10.346, 6.828, 7.566], [1.585, 2.335, 8.266], [8.13, 5.674, 8.66], [8.492, 1.068, 12.098], [7.764, 2.046, 10.982], [4.275, 3.542, 11.318], [6.619, 6.899, 5.757], [1.224, 1.077, 10.85], [10.366, 1.622, 10.064], [5.864, 8.709, 11.816], [3.594, 10.123, 8.18], [2.75, 7.057, 5.92], [8.17, 6.096, 11.346], [6.105, 5.004, 10.323], [1.021, 0.564, 12.381], [6.418, 1.572, 5.18], [9.166, 7.465, 5.325], [6.229, 1.906, 11.568], [3.431, 10.082, 6.574], [10.021, 4.987, 5.815], [7.791, 7.989, 6.04], [2.642, 0.963, 6.21], [6.151, 4.342, 5.206], [6.517, 0.387, 7.524], [4.369, 8.076, 11.619], [0.064, 6.619, 12.197], [3.392, 10.003, 9.76], [4.841, 2.109, 10.714], [9.66, 3.036, 7.735], [7.707, 5.076, 10.179], [9.029, 7.041, 8.487], [10.364, 6.546, 5.955], [6.956, 3.012, 5.749], [6.589, 1.735, 8.41], [8.534, 3.008, 5.353], [9.867, 3.431, 6.16], [2.126, 2.456, 10.867], [6.135, 4.02, 14.58], [7.341, 9.453, 5.487], [6.014, 7.447, 23.814], [8.406, 9.196, 21.807], [3.206, 0.446, 23.761], [5.523, 4.009, 18.658], [5.685, 2.197, 22.003], [9.823, 0.443, 22.292], [6.013, 0.448, 23.814], [3.157, 9.198, 21.804], [2.676, 5.955, 19.647], [0.803, 8.893, 14.622], [4.623, 5.645, 19.416], [8.169, 2.237, 19.675], [2.848, 2.35, 19.689], [7.158, 9.196, 23.391], [5.782, 5.443, 17.276], [0.266, 0.687, 18.441], [4.572, 7.447, 22.287], [1.606, 5.999, 14.26], [5.465, 0.74, 18.284], [7.172, 4.135, 19.751], [9.978, 9.514, 17.677], [5.685, 5.696, 22.002], [3.156, 2.198, 21.805], [0.764, 0.444, 23.817], [3.156, 5.7, 21.805], [6.751, 2.439, 17.875], [8.454, 3.948, 23.766], [7.961, 1.736, 16.246], [1.909, 5.694, 23.392], [6.013, 3.948, 23.816], [0.434, 9.196, 22.004], [2.021, 1.265, 14.713], [7.159, 5.696, 23.392], [1.909, 2.195, 23.392], [4.145, 2.53, 18.051], [7.158, 2.196, 23.392], [0.764, 3.945, 23.82], [3.204, 3.947, 23.76], [4.472, 6.42, 11.802], [9.596, 0.543, 20.118], [8.406, 2.198, 21.808], [5.407, 9.613, 15.689], [4.472, 7.852, 20.163], [3.206, 7.447, 23.763], [9.822, 7.444, 22.292], [4.573, 3.948, 22.288], [4.307, 0.575, 20.039], [9.629, 3.883, 20.161], [4.475, 3.437, 20.281], [8.697, 5.565, 19.606], [0.434, 5.695, 22.005], [1.764, 1.743, 17.609], [1.768, 0.427, 19.777], [2.024, 4.124, 16.152], [0.433, 2.195, 22.007], [3.053, 2.324, 16.168], [7.228, 7.272, 18.629], [4.513, 9.329, 18.047], [0.766, 7.445, 23.817], [1.91, 9.194, 23.391], [9.822, 3.944, 22.293], [1.942, 4.126, 19.489], [8.455, 7.447, 23.767], [8.455, 0.445, 23.765], [9.535, 2.908, 15.561], [5.111, 7.27, 18.254], [4.573, 0.448, 22.289], [3.062, 9.283, 19.745], [5.684, 9.198, 22.001], [9.001, 5.371, 17.564], [8.406, 5.699, 21.807], [7.008, 0.524, 19.635], [3.141, 8.718, 12.457], [4.597, 3.949, 15.229], [7.473, 6.383, 16.585], [8.326, 9.117, 19.531], [10.425, 4.806, 15.728], [6.824, 2.57, 14.837], [4.562, 0.895, 16.26], [3.664, 9.043, 15.015], [2.296, 9.872, 13.846], [10.377, 1.917, 13.831], [5.919, 7.724, 16.26], [1.809, 7.757, 19.665], [9.742, 9.107, 15.716], [9.487, 7.338, 20.165], [9.171, 0.396, 15.122], [7.336, 9.847, 12.468], [3.343, 5.795, 15.606], [6.958, 10.463, 16.964], [9.004, 7.315, 15.641], [6.602, 10.053, 14.207], [9.247, 1.923, 17.975], [3.209, 6.613, 17.603]]}, "structure_after_r2SCAN": {"cell_angstrom": [10.5, 10.5, 29.0], "elements": "Si Si O O Si O Si O O O O O Si O O O Si O O O O Si O O Si O O O O O Si O O O O O O Si O O Si O O O Si O O O O O O Si O Si O O O Si O Si Si O Si Si Si Si Si O Si O Si O O O O Hf O Hf O O Hf O O Hf Hf Hf O Hf Hf O Hf O O O O O O O O Hf Hf O O O Hf Hf O Hf O O O O O Hf O O Hf Hf O O O Hf O O O O O Hf O O O Hf Hf O O O O Hf Hf Hf O O O O O O Sn Dy Dy O O O Sn Dy O O Sn O O Sn Dy O O O O O", "tags": "1110110010101001010011110011100110001110111001110010000001111010000001102221222211111211211112222121222122122211211222111121112111222122112121211111111111111111111111", "positions_angstrom": [[9.297, 7.343, 11.436], [2.086, 4.13, 10.38], [9.522, 7.714, 9.865], [8.092, 8.083, 7.647], [0.193, 2.829, 8.945], [7.272, 5.42, 14.94], [3.524, 4.917, 7.673], [3.116, 3.634, 6.728], [1.822, 10.399, 10.017], [4.098, 6.416, 5.181], [0.579, 4.222, 9.69], [0.769, 2.7, 5.752], [1.062, 5.64, 12.813], [2.774, 8.664, 6.151], [2.64, 6.227, 7.314], [7.702, 1.38, 9.52], [5.498, 5.743, 5.813], [8.227, 3.623, 10.656], [1.29, 6.825, 5.225], [4.812, 10.078, 5.745], [3.925, 8.584, 10.125], [5.171, 5.026, 11.605], [0.224, 4.355, 13.386], [4.102, 0.715, 10.737], [6.309, 0.128, 5.939], [5.06, 5.32, 7.32], [5.994, 4.623, 12.913], [2.086, 5.128, 11.646], [3.158, 4.571, 9.224], [6.863, 2.955, 7.382], [2.055, 2.389, 6.708], [5.245, 2.275, 9.143], [8.805, 8.653, 12.249], [10.346, 6.828, 7.566], [1.585, 2.335, 8.266], [8.13, 5.674, 8.66], [8.529, 1.147, 12.072], [7.768, 2.094, 10.977], [4.305, 3.609, 11.305], [6.619, 6.899, 5.757], [1.232, 1.145, 10.85], [10.37, 1.684, 10.077], [5.9, 8.785, 11.793], [3.594, 10.123, 8.18], [2.75, 7.057, 5.92], [8.217, 6.132, 11.344], [6.1, 5.109, 10.274], [1.055, 0.637, 12.38], [6.418, 1.572, 5.18], [9.166, 7.465, 5.325], [6.234, 1.937, 11.556], [3.431, 10.082, 6.574], [10.021, 4.987, 5.815], [7.791, 7.989, 6.04], [2.642, 0.963, 6.21], [6.151, 4.342, 5.206], [6.517, 0.387, 7.524], [4.393, 8.17, 11.639], [0.12, 6.781, 12.141], [3.385, 10.06, 9.764], [4.851, 2.168, 10.713], [9.66, 3.036, 7.735], [7.707, 5.126, 10.185], [9.029, 7.041, 8.487], [10.364, 6.546, 5.955], [6.956, 3.012, 5.749], [6.589, 1.735, 8.41], [8.534, 3.008, 5.353], [9.867, 3.431, 6.16], [2.106, 2.547, 10.896], [6.209, 4.268, 14.499], [7.341, 9.453, 5.487], [6.105, 7.868, 23.689], [8.497, 9.617, 21.682], [3.297, 0.867, 23.636], [5.598, 4.386, 18.538], [5.776, 2.618, 21.878], [9.914, 0.864, 22.167], [6.104, 0.868, 23.689], [3.248, 9.619, 21.68], [2.794, 6.358, 19.531], [0.883, 9.155, 14.666], [4.746, 6.037, 19.313], [8.278, 2.662, 19.566], [2.933, 2.75, 19.582], [7.248, 9.617, 23.266], [5.82, 5.795, 17.125], [0.355, 1.028, 18.338], [4.663, 7.868, 22.162], [1.741, 6.247, 14.15], [5.568, 1.131, 18.209], [7.252, 4.537, 19.621], [10.032, 9.848, 17.613], [5.776, 6.117, 21.877], [3.247, 2.619, 21.68], [0.855, 0.864, 23.692], [3.247, 6.121, 21.68], [6.853, 2.815, 17.776], [8.545, 4.369, 23.641], [8.07, 2.056, 16.189], [2.0, 6.115, 23.267], [6.104, 4.369, 23.691], [0.525, 9.616, 21.879], [2.109, 1.563, 14.595], [7.25, 6.117, 23.267], [2.0, 2.616, 23.267], [4.219, 2.906, 17.937], [7.249, 2.617, 23.268], [0.855, 4.366, 23.695], [3.296, 4.368, 23.635], [4.491, 6.511, 11.811], [9.697, 0.939, 20.009], [8.497, 2.619, 21.683], [5.478, 9.958, 15.656], [4.555, 8.241, 20.042], [3.297, 7.868, 23.638], [9.912, 7.865, 22.167], [4.664, 4.369, 22.163], [4.397, 0.975, 19.928], [9.709, 4.309, 20.024], [4.56, 3.837, 20.156], [8.752, 5.994, 19.487], [0.525, 6.116, 21.88], [1.839, 2.051, 17.456], [1.866, 0.822, 19.67], [2.135, 4.455, 16.089], [0.524, 2.616, 21.882], [3.158, 2.64, 16.052], [7.324, 7.594, 18.532], [4.642, 9.711, 17.93], [0.856, 7.866, 23.692], [2.001, 9.614, 23.266], [9.913, 4.365, 22.168], [2.052, 4.53, 19.351], [8.546, 7.868, 23.642], [8.546, 0.866, 23.64], [9.63, 3.212, 15.471], [5.222, 7.646, 18.148], [4.664, 0.869, 22.164], [3.158, 9.679, 19.631], [5.775, 9.618, 21.876], [9.071, 5.706, 17.425], [8.497, 6.12, 21.682], [7.104, 0.947, 19.55], [3.208, 8.829, 12.514], [4.668, 4.216, 15.131], [7.535, 6.686, 16.444], [8.396, 9.521, 19.42], [10.552, 5.086, 15.662], [6.915, 2.843, 14.786], [4.677, 1.268, 16.166], [3.722, 9.388, 15.017], [2.349, 10.098, 13.817], [10.498, 2.161, 13.787], [6.032, 8.077, 16.171], [1.912, 8.161, 19.516], [9.773, 9.405, 15.666], [9.569, 7.751, 20.039], [9.267, 0.702, 15.067], [7.36, 9.942, 12.422], [3.458, 6.087, 15.533], [7.067, 10.797, 16.905], [9.025, 7.639, 15.495], [6.668, 10.298, 14.144], [9.36, 2.279, 17.879], [3.321, 6.975, 17.494]]}, "notes_on_the_results": {"known_limit": "Where our DFT code holds a lanthanide's 4f shell in the core, it uses pslibrary's PAW files with an added f projector. That projector was set by agreement with VASP, so a repeat in VASP isn't wholly independent. "}, "run_times": ["melt and quench of 2 cells with the learned potential PET-MAD, 64 runs (166 atoms): 2,540 to 7,335 s each on 4 vCPUs (AMD EPYC, Intel Xeon).", "r²SCAN relaxation in our DFT code, 127 runs (166 atoms): 110 to 2,167 s each on 16 vCPUs (AMD EPYC, Intel Xeon).", "HSE06 single point in our DFT code, 3 runs (166 atoms): 571 to 743 s each on 16 vCPUs (AMD EPYC)."]}